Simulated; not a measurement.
{"formula": "KZnPuO5", "space_group": "C2/c", "property": "refractive index and optical absorption", "method": {"name": "r²SCAN by independent particles, moved to HSE06's gap, without excitons, local fields, phonons or spin–orbit coupling", "program": "dft", "known_error": "We have no test on magnets, and in our tests on 54 other crystals with direct gaps over 1.2 eV, it missed the refractive index measured below the gap by 3% on average."}, "notes": ["In a magnet one shift for all transitions is crude, and those within an ion's own shell, which colour many such crystals, are missing. With Pu, spin–orbit coupling could lower the edge by anything from almost nothing to about 1.2 eV, and no value from this spectrum is corrected for that. If p, d or f levels of Pu form a band edge, spin–orbit coupling mixes them, which can brighten a weak or forbidden transition, though not one that parity forbids, and can shrink the spread between polarisations. r²SCAN misplaces the f levels of Pu, so the transitions from or to them are unreliable.", "Spin–orbit coupling, which is left out, splits a partly filled f shell, and may change the gap and this spectrum markedly.", "The onsets share the error of HSE06's gap. We have no test on such magnets, and in our tests on four magnetic dioxides of actinides HSE06 missed the measured gap by 0.3 eV on average.", "The remaining notes are on the crystal's structure and ground state.", "A partly filled 5f shell has several states in r²SCAN, and a calculation can end in one that is up to 0.1 eV per atom above the lowest, with another gap and another ranking of the magnetic orders.", "r²SCAN puts the filled 5f levels of plutonium too high and the empty ones too low, so the real gap may be much wider than r²SCAN's, as it was by 1.5 to 2 eV in our tests of three dioxides.", "With spin–orbit coupling a gap in r²SCAN is usually too narrow, so it needn't be nearer the real one than the gap without.", "r²SCAN can choose the wrong magnetic order, or give one to a crystal that really has none."], "caution": "The crystal's structure or ground state is in some doubt; see the notes after the results.", "structure": {"cell": {"a": 7.311, "b": 9.535, "c": 8.001, "beta": 116.66}, "sites": [["K", "4e", 0, 0.3316, 0.25], ["Zn", "4e", 0, 0.6948, 0.25], ["Pu", "4a", 0, 0, 0], ["O", "4e", 0, 0.0609, 0.25], ["O", "8f", 0.0879, 0.19, 0.5986], ["O", "8f", 0.2172, 0.4365, 0.9025]], "relaxed_in": "r²SCAN", "starting_structure": "a calculated one from the Alexandria database"}, "values": {"refractive_index_at_long_wavelengths": 2.18, "electronic_permittivity": 4.75, "refractive_index_at_589_nm": 2.35, "refractive_index_at_589_nm_by_polarisation": {"along b": 2.32, "at 13° from a": 2.33, "at 13° from c": 2.39}, "birefringence_at_long_wavelengths": 0.032, "birefringence_at_589_nm": 0.077, "abbe_number": null, "onset_of_direct_absorption_at_1_per_μm_eV": 2.91, "onset_above_band_gap_eV": 0.16, "onset_of_direct_absorption_at_10_per_μm_eV": 3.1, "direct_absorption_at_589_nm_per_μm": 0, "efficiency_of_an_ideal_solar_cell_0.5_μm_thick_by_direct_absorption_percent": 5.6}, "ground_state": {"method": "r²SCAN", "program": "dft", "energy_above_hull_meV_per_atom": 97, "magnetic_order": "antiferromagnetic"}, "notes_on_the_results": {"notes": ["Every transition is moved up by 1.17 eV, which makes the least direct gap 2.75 eV, as in HSE06. That is also its band gap.", "The transition across r²SCAN's least direct gap, at Γ, is forbidden or nearly so: its Kane energy 2|p|²/m is under 0.01 eV. No transition at that point up to 3.0 eV higher has a mean Kane energy of 1 eV.", "Some polarisation reaches 1 per μm at 2.88 eV, and at 3.02 eV all of them do, a spread of 0.14 eV. The first polarisation lies at 20° from c and the last nearly perpendicular to the bc plane, 77° apart.", "Up to 10 eV, the mean ε₂, smoothed by 0.1 eV, has peaks of 5.0 at 3.4 eV and 6.1 at 6.1 eV.", "The mean index rises by 0.1835 from 656 to 486 nm, for an Abbe number of 7.4, which doesn't count, since the crystal absorbs at or near those wavelengths.", "Sunlight (AM1.5G) offers 3.6 mA/cm² above the band gap of 2.75 eV, of which a film 500 nm thick on a mirror, with no reflection at its front, absorbs 2.5. With only the radiative loss of a perfect absorber with that gap, a film's efficiency would be 5.6%.", "The remaining notes are on the crystal's structure and ground state.", "The ground state's moments on plutonium are the spins alone, without the orbital moments that spin–orbit coupling brings. The real moments on plutonium, and their order, may be quite different, or they may vanish."]}, "run_times": {"this_property": ["HSE06 single point with band energies, 2 runs (16 atoms, 30 k-points, spin-polarised): 8.9 min (bands at 4 k-points) and 9.0 min (bands at 6 k-points) on 16 vCPUs (Intel Xeon).", "PBEsol+U single point, 2 runs (16 atoms, 12 k-points, spin-polarised): 16 to 32 s each on 4 vCPUs (Intel Xeon).", "PBEsol+U search for the lowest filling of the orbitals (16 atoms, 12 k-points, spin-polarised, light settings): 18 s on 4 vCPUs (Intel Xeon).", "r²SCAN single point with independent-particle optics, 2 runs (16 atoms, 180 k-points, spin-polarised): 1.9 min (1 k-point for the optics, 48 empty bands) and 15 min (76 empty bands, k·p interpolation between the k-points) on 16 vCPUs (Intel Xeon).", "Together these used 9.4 vCPU-hours."]}}